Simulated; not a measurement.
{"formula": "PdPt2AuO6", "space_group": "Cmmm", "property": "electric field gradients and quadrupole couplings", "method": {"name": "r²SCAN", "program": "dft", "known_error": "These runs use the DFT code's usual PAW data, as the ground state did."}, "notes": ["The gradients are for atoms at rest. Vzz is the tensor's principal value of largest size. A coupling is the size of eQVzz/h, for the isotope's tabulated quadrupole moment Q (Stone, IAEA, INDC(NDS)-0833, 2021). A site's number counts its element's sites in the structure's order.", "Spin–orbit coupling is left out, which can move the gradients at and beside Pt and Au. In our tests it moved some heavy elements' by next to nothing, and Bi's in Bi₂Se₃ by over half.", "The remaining notes are on the crystal's structure and ground state.", "Without a U, r²SCAN can turn an insulating oxide or halide with moments into a metal.", "r²SCAN can give a metal moments that are too large, or that the real one lacks, and can choose the wrong order."], "caution": "Some of these results are doubtful; see the notes after them.", "values": {"sites": {"Pd": {"Vzz_1e21_V_per_m2": null}, "Pt": {"Vzz_1e21_V_per_m2": null}, "Au": {"Vzz_1e21_V_per_m2": -25.9, "asymmetry": 0.75, "Vzz_axis": "along a", "isotope": "197Au", "quadrupole_coupling_size_MHz": 342, "highest_NQR_line_MHz": 186}, "O1": {"Vzz_1e21_V_per_m2": -9.72, "asymmetry": 0.41, "isotope": "17O", "quadrupole_coupling_size_MHz": 6.02, "highest_NQR_line_MHz": 1.75}, "O2": {"Vzz_1e21_V_per_m2": -12.3, "asymmetry": 0.14, "isotope": "17O", "quadrupole_coupling_size_MHz": 7.62, "highest_NQR_line_MHz": 2.28}}}, "structure": {"cell": {"a": 7.271, "b": 10.331, "c": 3.132}, "sites": [["Pd", "2a", 0, 0, 0], ["Pt", "4f", 0.25, 0.25, 0.5], ["Au", "2b", 0.5, 0, 0], ["O", "4j", 0, 0.3397, 0.5], ["O", "8p", 0.1996, 0.1322, 0]], "relaxed_in": "r²SCAN", "starting_structure": "a calculated one from the Open Quantum Materials Database"}, "ground_state": {"method": "r²SCAN", "program": "dft", "energy_above_hull_meV_per_atom": 60, "magnetic_order": "antiferromagnetic"}, "notes_on_the_results": {"notes": ["In 10²¹ V/m², Vzz comes out as −7.92 (asymmetry 0.10) at Pd and +6.98 (asymmetry 0.16) at Pt. That isn't given as a value, since it's what is left of large parts that cancel, on which our codes have disagreed.", "By Löwdin's projections in the DFT code, Au's d orbitals hold 9.39 electrons, and dxy + dx²−y² − (dxz + dyz)/2 − dz² is −0.46, with z along the axis of Vzz. These counts move charge from anions to cations, so they compare only between sites with like neighbours, and to about 0.03 electron. A positive imbalance makes Vzz more positive, but uneven p orbitals, which aren't counted, often outweigh it.", "The gradient at Au is less sure than the known error says. Those of linear gold(I) were 11 to 38% too small, and those of square-planar gold(III) up to 1.9 mm/s off, most of all where the measured one is near zero.", "At O1 and O2, a coarser mesh of k-points may change the gradient by up to a quarter, or by 0.04 × 10²¹ V/m² where it is small.", "The gradients are those of the magnetic state, whose order, uneven filling of the orbitals or slight distortion can give a site a gradient or an asymmetry that the structure's symmetry forbids. Where it makes a site's atoms differ, the largest is given. Vzz runs from +6.47 to +6.98 at Pt and from −9.72 to −8.61 at O1. An NQR line leaves out the hyperfine field of that order, which would split it.", "The remaining notes are on the crystal's structure and ground state.", "In its magnetic order, a distortion shifts atoms by up to 0.01 Å, which is averaged out in the structure that is given."]}, "run_times": {"this_property": ["r²SCAN single point with electric field gradients (40 atoms, 240 k-points, spin-polarised): 11 min on 16 vCPUs (Intel Xeon).", "r²SCAN single point with electric field gradients on a coarser k-mesh as a check (40 atoms, 144 k-points, spin-polarised): 4.5 min on 16 vCPUs (Intel Xeon).", "r²SCAN single point (40 atoms, 192 k-points, spin-polarised): 91 s on 16 vCPUs (AMD EPYC).", "Together these used 4.5 vCPU-hours."]}}